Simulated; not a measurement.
{"formula": "Sc3Rh2Ag", "space_group": "P4/mmm", "property": "optical response and colour of a metal", "method": {"name": "r²SCAN", "program": "dft", "known_error": "In our tests on 21 metals, its reflectance near 633 nm missed the measured one by 4 percentage points in the median, but by 19 to 28 in copper, TiN and AuAl₂, and in an earlier test by 38 in VN."}, "notes": ["The spectrum is that of independent particles, without local fields or spin–orbit coupling. The free electrons' damping isn't calculated, but taken as 0.1 eV. The transitions between bands are smeared by 0.1 eV, and their lifetimes, which would smooth peaks and dips, are left out.", "A reflectance is a flat surface's at normal incidence, and the colour is that of its mirror reflection in daylight. They and ε are means over polarisations. The film is free-standing and has that mean ε, and the sunlight is AM1.5G. The sphere is far smaller than the wavelength, and a value for a range is a mean over photon energy. The dip is the lowest clear local minimum from 390 to 750 nm, and its place is only rough.", "The lowest plasmon is taken as the first energy at which ε₁ rises through zero with an ε₂ under 2, or under 5 if that zero is sharp. The strongest peak of energy loss can lie far higher. Over 8 eV ε₁ often grazes zero, so the plasmon can be many eV wide, and another zero could have counted. Its energy hasn't been tested against measurement."], "structure": {"cell": {"a": 3.202, "c": 10.349}, "sites": [["Sc", "1a", 0, 0, 0], ["Sc", "2g", 0, 0, 0.3135], ["Rh", "2h", 0.5, 0.5, 0.1597], ["Ag", "1d", 0.5, 0.5, 0.5]], "relaxed_in": "r²SCAN", "starting_structure": "a guess, made by putting other elements into another crystal's structure, and relaxing or resizing it with learned potentials"}, "values": {"unscreened_plasma_energy_of_free_electrons_eV": 4.79, "least_unscreened_plasma_energy_over_polarisations_eV": 4.55, "polarisation_of_plasmon_and_onset": "along c", "lowest_plasmon_eV": 11.31, "interband_onset_eV": null, "reflectance_percent": {"450 nm": 30, "550 nm": 40, "633 nm": 54, "650 nm": 56}, "permittivity_at_633_nm": {"ε1": -4.9, "ε2": 8.8}, "dip_in_reflectance": {"wavelength_nm": 440, "reflectance_percent": 30}, "interband_ε2": {"0.5 eV": 65, "0.75 eV": 33, "1 eV": 28, "1.25 eV": 20, "1.5 eV": 13, "2 eV": 8.2, "3 eV": 7.4, "5 eV": 9.9}, "plasmonic_quality_−ε1/ε2_at_633_nm": 0.55, "colour_CIELAB": {"L*": 71, "a*": 8, "b*": 14, "C*": 17}, "sunlight_absorbed_by_an_opaque_piece_percent": 42, "daylight_through_a_10_nm_film_percent": 49, "width_of_hyperbolic_range_eV": 0.0, "absorption_of_a_small_sphere_in_water_um2_per_um3": {"400 to 700 nm": 24, "700 to 1350 nm": 6.8}, "mean_interband_ε2_from_800_to_2500_nm": 29}, "ground_state": {"method": "r²SCAN", "program": "dft", "energy_above_hull_meV_per_atom": 4, "magnetic_order": "none"}, "notes_on_the_results": {"notes": ["The free electrons' plasma energy is 4.79 eV (4.6 across c and 5.2 along c). The plasmon is given for light polarised along c, where the crystal conducts best. That polarisation's ε₁ first rises through zero at 2.55 eV, but with an ε₂ of 5.5 that is too damped to count as a plasmon. The lowest zero that is sharp, or has little loss, is the plasmon at 11.31 eV.", "Up to 8 eV, the mean ε₂ of the transitions between bands has a local peak of 17 at 4.3 eV. For light polarised along c, the ε₂ of the transitions between bands is already over 1 at 0.3 eV, the lowest energy that is looked at, so no onset is given. A clear window, in which it stays under 1 just above the plasmon, is looked for only where the plasmon lies under 5 eV.", "At 633 nm, by axis, ε is −3.3 + 8.6i across c and −8.1 + 9.3i along c. Depending on the polarisation, it reflects 50% across c and 64% along c, a contrast of 15 points by the unrounded values.", "Between 0.5 and 5 eV, a small sphere of it in water absorbs with its most prominent peak at 2.24 eV, where its cross-section for each volume is 30 μm² per μm³ and ε is −3.2 + 6.7i for the polarisation that absorbs most. By 5 eV that cross-section has risen further, to 54. The sphere's plasmon needs ε₁ near −3.5 and a small ε₂.", "From 2.24 eV to 2.54 eV, ε₁ is negative for one polarisation and positive for another, and that is the widest of several such stretches. But to count as hyperbolic it has to be larger in size than ε₂ in both, and no such range is 0.05 eV wide. Within that stretch it comes nearest at 2.38 eV, where ε is 1.9 + 7.2i across c and −1.7 + 6.1i along c."]}, "run_times": {"this_property": ["r²SCAN single point with independent-particle optics (6 atoms, 588 k-points, 147-point k-mesh for the optics, 102 bands, k·p interpolation between the k-points): 42 s on 4 vCPUs (AMD EPYC)."]}}